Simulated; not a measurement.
{"material": "R-3c Zr₃O(0001) on Cmcm LaRh(010)", "family": "joints between two conductors", "design": {"substrate": "LaRh", "film": "Zr3O", "fit": 1}, "method": "One abrupt interface between two stoichiometric slabs in vacuum, at 0 K, with the film strained to the substrate. Indices are on the axes of each space group's standard setting. Each crystal was relaxed beforehand in r²SCAN+rVV10 in VASP. The learned potential PET-MAD ranked its faces and endings, and with D3 chose the arrangement, and but for magnetic metals and some other magnets set the film's thinning and inner displacements and each slab's far face, which DFT holds as they are. r²SCAN+rVV10 in our DFT code (PAW, 480 eV, dipole correction) relaxed up to 6 Å on each side of the interface, and the same atoms of each slab alone, for up to three pairs of endings. The values are those of the pair with the highest work of separation less the cost of its two cuts, which is the potential's less what the bare slabs gain in DFT.", "check_against_measurements": {"summary": "The works were compared with published values for 30 pairs. The 6 pairs of solid elements, whose values rest on estimated surface energies, were 0.27 J/m² off (root mean square), but the 24 of a metal on a carbide, nitride or boride, mostly measured as liquid drops and then raised by 28% (the median by which the solid metals' calculated surface energies exceed their liquids' measured surface tensions), were 1.3 J/m² too high on average, and their differences hardly beat predicting none (1.15 against 1.26 J/m²). The work functions of 41 faces, nearly all of elements, were 0.31 eV off, and 0.11 eV too low on average. Works between other compounds, and the distance, are unchecked. About a fifth of the library was added after this comparison: most of its magnets, ordered alloys and semimetals, every crystal of over 24 atoms, and those with Pr, Nd or a noble gas.", "properties": {"work of separation": {"bar": "missed, with an error in a change of 1.18 J/m², against a bar of 0.45 and 1.44 for predicting no change", "least_change_taken_as_resolved": "1.45 J/m²"}, "contact potential": {"bar": "missed, with an error in a change of 0.41 eV, against a bar of 0.30 and 0.82 for predicting no change", "least_change_taken_as_resolved": "0.45 eV"}}}, "warnings": ["Nothing tests how far the two crystals would react in time, or whether this interface could be grown. Other faces, endings or oxygen contents can give very different values."], "caution": "Some of these results are doubtful; see the notes after them.", "substrate": {"formula": "LaRh", "space_group": "Cmcm", "lattice_lengths_A": [3.966, 11.513, 4.098], "face": "(010)", "cells_in_the_ending": 1, "outer_planes_before_relaxing": "La, Rh at 0.6 Å, Rh at 2.6 Å", "on_the_relaxed_bare_face": "each element's outermost atom lies at a depth of 0.0 Å for La and 0.7 Å for Rh", "bare_work_function_eV": 2.8}, "film": {"formula": "Zr3O", "space_group": "R-3c", "lattice_lengths_A": [5.644, 5.644, 15.541], "face": "(0001)", "cells_in_the_ending": 1, "outer_planes_before_relaxing": "Zr₃, O at 1.3 Å, Zr₃ at 2.6 Å", "on_the_relaxed_bare_face": "each element's outermost atom lies at a depth of 0.0 Å for Zr and 1.4 Å for O", "note": "The lattice lengths are the unstrained crystal's, and the bare levels the strained film's.", "bare_work_function_eV": 4.38}, "fit": "3 cells of Zr₃O(0001) on 5 of LaRh(010), with [1-210] along [10-1], in 81.3 Å² and 100 atoms; the film is strained by +1.6% and −3.4% in the plane and +0.9% along its normal", "values": {"work_of_separation_J_per_m2": 2.63, "shortest_distance_across_A": 2.6, "contact_potential_eV": 1.57}, "standard_errors": {}, "definitions": {"work_of_separation_J_per_m2": "The energy to part the interface into two relaxed slabs, with the film still strained.", "shortest_distance_across_A": "The shortest distance between an atom of the substrate and one of the film.", "contact_potential_eV": "The film's work function less the substrate's, on the bare faces that join."}, "search": ["the learned potential PET-MAD, with D3's dispersion, relaxed 32 placings of 2 pairs of endings, and has a work of separation of 2.90 J/m² for this one", "LaRh ends, before relaxing and in one cell of its face, in La, Rh at 0.6 Å, Rh at 2.6 Å", "Zr₃O ends, before relaxing and in one cell of its face, in Zr₃, O at 1.3 Å, Zr₃ at 2.6 Å"], "other_endings": ["in the same DFT with Zr₃O ending in O, Zr₃ at 1.3 Å, O at 2.6 Å, which ranks 0.74 J/m² behind: contact potential +1.14 eV and work of separation 1.89 J/m², with a bare work function of 3.95 eV for Zr₃O and O–La nearest across (its joined cell's furthest atom, of Rh, moved 1.44 Å; less sure, for a rearranged joined cell)"], "bonding": "shortest distance across 2.60 Å (Zr–Rh, the film's atom first); contacts within 1.17 times their covalent radii and 0.7 Å of both atoms' shortest: Zr–Rh 17.2 per nm² at 2.60–3.22 Å", "structure": {"cell_A": [[3.966, 4.098, 0.0], [-11.898, 8.196, 0.0], [0.0, 0.0, 35.84]], "symbols": "La Rh Rh La La Rh Rh La La Rh Rh La La Rh Rh La La Rh Rh La La Rh Rh La La Rh Rh La La Rh Rh La La Rh Rh La La Rh Rh La O Zr Zr Zr O Zr Zr Zr O Zr Zr Zr O Zr Zr Zr O Zr Zr Zr O Zr Zr Zr O Zr Zr Zr O Zr Zr Zr O Zr Zr Zr O Zr Zr Zr O Zr Zr Zr O Zr Zr Zr O Zr Zr Zr O Zr Zr Zr O Zr Zr Zr", "substrate_atoms": 40, "positions_from_the_learned_potential_A": [[-5.95, 9.22, 6.51], [-7.94, 7.17, 7.08], [-7.93, 9.22, 9.09], [-9.92, 7.17, 9.61], [-8.01, 9.25, 12.04], [-5.95, 10.55, 13.2], [-5.92, 9.76, 15.97], [-7.94, 7.75, 14.98], [-1.99, 5.13, 6.51], [-3.98, 3.07, 7.08], [-3.97, 5.12, 9.09], [-1.99, 7.17, 9.61], [-4.0, 5.15, 12.08], [-2.02, 6.6, 13.17], [-1.9, 5.85, 16.06], [-3.9, 3.58, 14.98], [-5.95, 5.13, 6.51], [-3.98, 7.17, 7.08], [-3.97, 9.22, 9.09], [-5.95, 7.17, 9.61], [-3.87, 9.26, 12.06], [-5.92, 7.17, 12.72], [-5.97, 5.61, 16.0], [-4.03, 7.64, 15.0], [-9.92, 9.22, 6.51], [-7.94, 11.27, 7.08], [-0.0, 1.02, 9.09], [1.98, 3.08, 9.61], [0.08, 1.01, 12.03], [1.97, 2.83, 12.96], [-9.91, 9.95, 15.9], [-7.91, 11.85, 14.97], [1.98, 5.13, 6.51], [-0.01, 3.07, 7.08], [-0.0, 5.12, 9.09], [-1.99, 3.08, 9.61], [-0.06, 5.1, 11.99], [-1.99, 2.28, 13.2], [1.85, 5.46, 16.01], [-0.09, 3.64, 14.91], [-7.14, 7.43, 29.33], [-8.43, 6.15, 28.33], [-7.6, 9.19, 28.35], [-5.41, 7.06, 28.24], [-4.02, 8.39, 27.02], [-3.57, 6.59, 25.75], [-5.71, 8.92, 25.73], [-6.64, 5.6, 25.81], [-6.22, 10.71, 24.47], [-7.56, 9.34, 23.18], [-5.41, 7.01, 23.19], [-8.45, 6.21, 23.12], [-7.1, 7.54, 21.86], [-6.63, 5.72, 20.56], [-8.78, 8.08, 20.53], [-5.75, 8.89, 20.63], [-4.01, 8.49, 19.3], [-5.5, 7.21, 17.99], [-8.43, 6.16, 18.03], [-2.31, 7.94, 17.92], [-1.85, 6.07, 29.33], [-3.14, 4.78, 28.33], [-2.31, 7.83, 28.35], [-0.12, 5.7, 28.24], [-2.7, 2.93, 27.02], [1.72, 5.22, 25.75], [-4.39, 3.46, 25.73], [-1.35, 4.24, 25.81], [-4.9, 5.24, 24.47], [-2.28, 7.97, 23.18], [-0.12, 5.64, 23.19], [-3.17, 4.84, 23.12], [-1.83, 6.17, 21.86], [-1.38, 4.36, 20.55], [-3.54, 6.71, 20.53], [-4.44, 3.38, 20.62], [-2.71, 3.02, 19.28], [-0.08, 5.75, 17.96], [-3.3, 4.85, 18.05], [-0.97, 2.52, 17.98], [-0.53, 0.6, 29.33], [2.15, 3.41, 28.33], [-0.99, 2.36, 28.35], [-10.7, 8.43, 28.24], [-9.31, 9.76, 27.02], [-8.85, 7.95, 25.75], [0.9, 2.09, 25.73], [-7.96, 11.07, 25.81], [0.39, 3.88, 24.47], [-0.95, 2.51, 23.18], [-10.7, 8.37, 23.19], [2.12, 3.47, 23.12], [-0.49, 0.71, 21.86], [-7.97, 11.2, 20.54], [1.76, 5.34, 20.56], [0.86, 2.04, 20.61], [-9.31, 9.87, 19.3], [-10.63, 8.48, 18.02], [2.05, 3.45, 17.94], [-7.61, 9.48, 17.89]], "relaxed_positions_A": [[-5.95, 9.22, 6.51], [-7.94, 7.17, 7.08], [-7.93, 9.22, 9.09], [-9.92, 7.17, 9.61], [-8.0, 9.24, 12.1], [-5.99, 10.54, 13.27], [-5.94, 9.95, 16.05], [-8.0, 7.83, 15.1], [-1.99, 5.13, 6.51], [-3.98, 3.07, 7.08], [-3.97, 5.12, 9.09], [-1.99, 7.17, 9.61], [-4.0, 5.17, 12.13], [-2.04, 6.58, 13.24], [-2.01, 5.93, 16.14], [-4.02, 3.7, 15.11], [-5.95, 5.13, 6.51], [-3.98, 7.17, 7.08], [-3.97, 9.22, 9.09], [-5.95, 7.17, 9.61], [-3.94, 9.25, 12.09], [-5.98, 7.06, 12.78], [-6.13, 5.68, 16.16], [-4.1, 7.76, 15.09], [-9.92, 9.22, 6.51], [-7.94, 11.27, 7.08], [-0.0, 1.02, 9.09], [1.98, 3.08, 9.61], [-0.03, 1.05, 12.15], [1.91, 2.65, 13.05], [-9.94, 9.93, 15.99], [-7.98, 11.92, 15.11], [1.98, 5.13, 6.51], [-0.01, 3.07, 7.08], [-0.0, 5.12, 9.09], [-1.99, 3.08, 9.61], [-0.01, 5.12, 12.12], [-2.05, 2.5, 13.25], [1.8, 5.58, 15.99], [-0.14, 3.74, 15.1], [-7.08, 7.4, 29.5], [-8.37, 6.11, 28.5], [-7.54, 9.16, 28.52], [-5.35, 7.03, 28.41], [-3.96, 8.36, 27.19], [-3.5, 6.55, 25.92], [-5.65, 8.89, 25.89], [-6.58, 5.57, 25.98], [-6.16, 10.67, 24.64], [-7.5, 9.3, 23.35], [-5.35, 6.97, 23.36], [-8.39, 6.17, 23.29], [-7.03, 7.51, 22.02], [-6.54, 5.68, 20.72], [-8.69, 8.04, 20.67], [-5.68, 8.86, 20.77], [-3.91, 8.47, 19.46], [-5.39, 7.17, 18.18], [-8.33, 6.09, 18.13], [-2.25, 7.88, 18.05], [-1.79, 6.03, 29.5], [-3.08, 4.75, 28.5], [-2.25, 7.79, 28.52], [-0.06, 5.66, 28.41], [-2.64, 2.9, 27.19], [1.78, 5.18, 25.92], [-4.33, 3.42, 25.89], [-1.29, 4.2, 25.98], [-4.84, 5.21, 24.64], [-2.21, 7.94, 23.35], [-0.06, 5.61, 23.36], [-3.1, 4.8, 23.29], [-1.77, 6.11, 22.02], [-1.31, 4.31, 20.67], [-3.44, 6.68, 20.68], [-4.37, 3.32, 20.79], [-2.67, 2.96, 19.4], [-0.05, 5.7, 18.09], [-3.23, 4.78, 18.21], [-0.94, 2.37, 18.12], [-0.47, 0.57, 29.5], [2.21, 3.38, 28.5], [-0.93, 2.33, 28.52], [-10.64, 8.39, 28.41], [-9.25, 9.73, 27.19], [-8.79, 7.92, 25.92], [0.96, 2.06, 25.89], [-7.9, 11.03, 25.98], [0.45, 3.84, 24.64], [-0.89, 2.47, 23.35], [-10.64, 8.34, 23.36], [2.18, 3.44, 23.29], [-0.44, 0.68, 22.02], [-7.93, 11.17, 20.69], [1.81, 5.28, 20.7], [0.91, 1.98, 20.76], [-9.24, 9.83, 19.44], [-10.51, 8.42, 18.15], [2.05, 3.38, 18.08], [-7.52, 9.46, 18.06]], "largest_force_eV_per_A": 0.053}, "notes_on_the_results": {"warnings": ["The joined cell has rearranged, moving an atom of Rh in LaRh by 1.7 Å, and another search could end elsewhere.", "In the joined cell, through much of the slab of LaRh, some distances between neighbours have changed by about 0.6 Å beyond any strain, so it may no longer have the structure that is named."]}, "run_times": ["structure search with the learned potential PET-MAD and D3 (100 atoms): 184 s on 16 vCPUs (AMD EPYC).", "r²SCAN+rVV10 relaxation of a slab in our DFT code, 5 runs (40 to 100 atoms): 74 to 571 s each on 16 vCPUs (AMD EPYC).", "r²SCAN+rVV10 single point of a slab in our DFT code, 5 runs (40 to 100 atoms): 37 to 217 s each on 16 vCPUs (AMD EPYC)."]}